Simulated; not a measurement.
{"formula": "Mn2(PO4)F", "space_group": "C2/c", "property": "dielectric response", "method": {"name": "r²SCAN+U (U = 1.7 eV on Mn) finite displacements for the vibrations and the Born charges, by forces and Berry phases, and HSE06 perturbation theory for the electronic permittivity, at 0 K, in its magnetic order", "program": "dft", "known_error": "In our tests of this method on magnetic insulators in which HSE06 gave a value, most of them with a U, the electronic permittivity was typically 5% from the measured one (12 crystals, whose mean errors reached 10%), and the static one typically 7% (15, many measured at room temperature, whose mean errors reached 21%)."}, "notes": ["Perturbation theory here doesn't take r²SCAN with spin, so the electronic permittivity is HSE06's, on the same structure.", "The indices and the reflectance, at normal incidence, hold well below the gap and above the vibrations, and the polarisability is by Clausius and Mossotti's relation. A single permittivity is a mean over directions, and the single index and the reflectance follow from the mean electronic permittivity. The principal indices are listed lowest first, and the birefringence is their spread.", "Tensors have x along a and y in the plane of a and b, and a Born tensor is that of the atom at its site's listed position, with a row for each direction of the field. An element's sites are numbered in the structure's order.", "The listed frequencies are harmonic, at Γ and transverse, with each degenerate set given once. Stability away from Γ wasn't calculated.", "The remaining notes are on the crystal's structure and ground state.", "In our tests on oxides of divalent Mn or Ni, the gap in r²SCAN with a U was mostly too narrow, by up to 1.8 eV.", "r²SCAN+U can choose the wrong magnetic order, or give one to a crystal that really has none."], "values": {"static_permittivity": 14.7, "electronic_permittivity": 2.82, "ionic_permittivity": 11.9, "refractive_index": 1.68, "principal_refractive_indices": [1.667, 1.678, 1.689], "birefringence": 0.022, "reflectance_below_the_gap": 0.064, "electronic_polarisability_Å3_per_formula_unit": 8.64, "static_permittivity_tensor": [[11.1, 0, 7.3], [0, 9.45, 0], [7.3, 0, 23.7]], "electronic_permittivity_tensor": [[2.78, 0, -0.01], [0, 2.81, 0], [-0.01, 0, 2.85]], "born_charges_e": [{"site": "Mn1", "mean": 2.43, "tensor": [[2.45, 0.19, 0.01], [0.1, 2.3, 0.14], [-0.04, 0.06, 2.55]]}, {"site": "Mn2", "mean": 2.43, "tensor": [[2.32, -0.18, -0.11], [-0.18, 2.59, 0.01], [0, 0.02, 2.37]]}, {"site": "P", "mean": 3.55, "tensor": [[3.59, -0.09, 0.09], [0.04, 3.43, 0], [-0.04, 0.08, 3.63]]}, {"site": "O1", "mean": -1.78, "tensor": [[-1.34, 0.23, -0.47], [0.14, -1.51, -0.32], [-0.44, -0.29, -2.5]]}, {"site": "O2", "mean": -1.79, "tensor": [[-1.73, 0.41, 0.34], [0.39, -2.21, -0.3], [0.36, -0.31, -1.43]]}, {"site": "O3", "mean": -1.77, "tensor": [[-1.13, 0.13, 0.03], [0.16, -2.24, -0.46], [0, -0.46, -1.94]]}, {"site": "O4", "mean": -1.77, "tensor": [[-2.57, -0.3, 0.04], [-0.35, -1.22, -0.17], [0.07, -0.17, -1.52]]}, {"site": "F", "mean": -1.29, "tensor": [[-1.58, -0.24, 0.07], [-0.2, -1.14, 0.05], [0.1, 0, -1.16]]}], "infrared_active_frequencies_cm-1": [40, 89, 93, 107, 115, 136, 138, 148, 155, 173, 178, 182, 195, 195, 202, 219, 231, 240, 242, 261, 280, 305, 308, 324, 325, 365, 396, 419, 428, 476, 494, 559, 571, 577, 587, 594, 608, 957, 961, 1008, 1009, 1014, 1020, 1045, 1047], "permittivity_that_each_adds": [6.09, 0.02, 0.1, 0.01, 0.59, 0.01, 0.44, 0.07, 0.53, 0.88, 0.07, 0.05, 0.02, 0.12, 0.01, 0.02, 0.5, 0.08, 0.05, 0.39, 0.34, 0.15, 0.21, 0.07, 0.09, 0.22, 0.01, 0.0, 0.05, 0.0, 0.0, 0.06, 0.04, 0.09, 0.02, 0.01, 0.02, 0.0, 0.0, 0.05, 0.17, 0.0, 0.1, 0.01, 0.14], "other_optical_frequencies_cm-1": [85, 86, 112, 117, 125, 139, 139, 147, 148, 156, 170, 173, 183, 188, 191, 195, 210, 210, 219, 237, 251, 252, 270, 276, 291, 319, 340, 346, 383, 400, 413, 420, 446, 461, 562, 566, 584, 587, 602, 614, 968, 970, 1016, 1025, 1035, 1064, 1071, 1114], "highest_polar_longitudinal_frequency_cm-1": 1133}, "structure": {"cell": {"a": 13.455, "b": 6.519, "c": 10.133, "beta": 120.19}, "sites": [["Mn", "8f", 0.0554, 0.2345, 0.4951], ["Mn", "8f", 0.1555, 0.3964, 0.8507], ["P", "8f", 0.1757, 0.0935, 0.3064], ["O", "8f", 0.0839, 0.0356, 0.1422], ["O", "8f", 0.1325, 0.2814, 0.3559], ["O", "8f", 0.1936, 0.0829, 0.9174], ["O", "8f", 0.2105, 0.3554, 0.6879], ["F", "8f", 0.0137, 0.4059, 0.8916]], "relaxed_in": "r²SCAN+U (U = 1.7 eV on Mn)", "starting_structure": "a measured one from the Crystallography Open Database"}, "ground_state": {"method": "r²SCAN+U", "program": "dft", "energy_above_hull_meV_per_atom": 0, "magnetic_order": "ferrimagnetic"}, "notes_on_the_results": {"notes": ["Of the 11.9 that the ions add to the mean permittivity, 6.09 comes from the vibration at 40 cm⁻¹ (kinetic energy 68% F and 25% Mn). The polar vibrations' mean frequency, weighted by what each adds and taken over inverse squares, is 54 cm⁻¹.", "The lowest optical vibration's kinetic energy is 68% F and 25% Mn, and the highest one's 58% O and 41% P.", "The structure's symmetry forbids piezoelectricity.", "For comparison, the crystal was relaxed again and calculated wholly in PBEsol, with a U of 3.9 eV on Mn. Its volume there is 0.3% larger. That gives a mean electronic permittivity of 3.08 and no firm static one, with the lowest vibration at 27 cm⁻¹. That relaxation, and any run in PBEsol with phonons or Berry phases, count in this record's times, but not in its values.", "The remaining notes are on the crystal's structure and ground state.", "Its opposed Mn moments are equal, as in an antiferromagnet, and it counts as ferrimagnetic only because no symmetry relates their sites."]}, "run_times": {"this_property": ["r²SCAN+U finite-difference Γ-point phonons with their ground state (32 atoms, 30 k-points, spin-polarised): 38 min on 16 vCPUs (AMD EPYC).", "r²SCAN+U single point with Berry-phase polarisation, 49 runs (32 atoms, 4×4×4 k-mesh, spin-polarised): 2.2 to 5.2 min each on 16 vCPUs (AMD EPYC), summing to 2.9 h.", "HSE06 single point (32 atoms, 12 k-points, spin-polarised): 53 s on 16 vCPUs (AMD EPYC).", "HSE06 DFPT permittivity and Born charges with their ground state (32 atoms, 12 k-points, spin-polarised): 16 min on 32 vCPUs (AMD EPYC).", "PBEsol+U single point (32 atoms, 30 k-points, spin-polarised): 23 s on 4 vCPUs (AMD EPYC).", "PBEsol+U single point (32 atoms, 108 k-points, spin-polarised): 24 s on 16 vCPUs (AMD EPYC).", "PBEsol+U relaxation (32 atoms, 30 k-points, spin-polarised, 5 steps): 20 s on 16 vCPUs (AMD EPYC).", "PBEsol+U single point with band energies, 2 runs (32 atoms, 108 k-points, spin-polarised): 32 s (bands at 22 k-points) and 37 s (bands at 64 k-points) on 16 vCPUs (AMD EPYC).", "PBEsol+U DFPT Γ-point phonons, permittivity and Born charges with their ground state (32 atoms, 30 k-points, spin-polarised): 38 min on 16 vCPUs (AMD EPYC).", "Together these used 77 vCPU-hours."]}}